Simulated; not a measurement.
{"formula": "Y2RhPt3In2", "space_group": "P3m1", "property": "plasma frequency and Fermi velocity", "method": {"name": "r²SCAN", "program": "The DFT code and BoltzTraP2 26.3.1", "known_error": "In our tests on 28 metals, its plasma frequencies missed the measured ones by 13% in the median and were mostly too high, most of all in the magnets Fe and FeSn, at 1.7 and 2.6 times the measured."}, "notes": ["BoltzTraP2 interpolated the bands from 396 irreducible k-points. The sums over the Fermi surface are at 300 K, without spin–orbit coupling. The plasma frequency is Drude's, unscreened. All electrons are taken to have one mean free path λ, which isn't calculated. Correlations that make electrons heavier are left out."], "values": {"plasma_frequency_eV": 4.05, "rms_fermi_velocity_1e5_m_per_s": 5.57, "resistivity_times_mean_free_path_1e-16_ohm_m2": 17.9, "lowest_plasma_frequency_eV": 3.53, "highest_plasma_frequency_eV": 4.29, "resistivity_times_mean_free_path_along_best_axis_1e-16_ohm_m2": 16.4, "resistivity_times_mean_free_path_along_worst_axis_1e-16_ohm_m2": 21.6}, "structure": {"cell": {"a": 4.523, "c": 9.022}, "sites": [["Y", "1a", 0, 0, 0], ["Y", "1b", "1/3", "2/3", 0.4943], ["Rh", "1a", 0, 0, 0.3366], ["Pt", "1a", 0, 0, 0.6522], ["Pt", "1b", "1/3", "2/3", 0.157], ["Pt", "1b", "1/3", "2/3", 0.8407], ["In", "1c", "2/3", "1/3", 0.2542], ["In", "1c", "2/3", "1/3", 0.7463]], "relaxed_in": "r²SCAN", "starting_structure": "a calculated one from the Open Quantum Materials Database"}, "ground_state": {"method": "r²SCAN", "program": "dft", "energy_above_hull_meV_per_atom": 28, "magnetic_order": "none"}, "notes_on_the_results": {"notes": ["The plasma frequency is 4.29 eV in the ab plane and 3.53 along c, with a root mean square of 4.05.", "The resistivity times λ is 16.4 × 10⁻¹⁶ Ω m² in the ab plane and 21.6 along c, with a harmonic mean of 17.9."]}, "run_times": {"this_property": ["r²SCAN single point with band energies (8 atoms, 375 k-points, bands at 58 k-points): 44 s on 4 vCPUs (Intel Xeon).", "r²SCAN single point with band energies, 4 runs (8 atoms, 375 k-points): from 26 s (bands at 192 k-points) to 44 s (bands at 396 k-points) on 16 vCPUs (AMD EPYC), summing to 2.5 min.", "BoltzTraP2, band interpolation and Boltzmann transport, 3 runs (8 atoms, 5 bands): from 5 s (58 irreducible k-points) to 8 s (192 irreducible k-points) on 4 vCPUs (Intel Xeon), summing to 19 s.", "Together these used 44 vCPU-minutes."]}}